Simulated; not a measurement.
{"formula": "Tl2MgCl3F", "space_group": "Immm", "property": "spin–orbit splittings at the band edges", "method": {"name": "r²SCAN with spin–orbit coupling", "program": "dft", "known_error": "In our tests on 11 semiconductors with no atom heavier than tellurium, r²SCAN's split-off energies were typically 5% under the measured ones (in Carrier and Wei, arXiv:cond-mat/0403409), while its gaps are usually too narrow, and its spin splittings have had only one test against measurement (Sakano et al., arXiv:1205.3005)."}, "notes": ["The bands, and so the gap, were made self-consistent with spin–orbit coupling, with no atom moved.", "The crystal has an inversion, which with time reversal keeps every level twofold, so no band's spins are split.", "Coordinates of k are in the reciprocal axes of the conventional cell.", "The remaining notes are on the crystal's structure and ground state.", "Without spin–orbit coupling, the gap in r²SCAN+rVV10 of a halide of Tl or Pb is typically about 10% too narrow.", "With spin–orbit coupling a gap in r²SCAN+rVV10 is usually too narrow, so it needn't be nearer the real one than the gap without."], "structure": {"cell": {"a": 3.876, "b": 5.126, "c": 16.587}, "sites": [["Tl", "4i", 0, 0, 0.3484], ["Mg", "2a", 0, 0, 0], ["Cl", "2d", 0.5, 0, 0.5], ["Cl", "4i", 0, 0, 0.1532], ["F", "2b", 0, 0.5, 0.5]], "relaxed_in": "r²SCAN+rVV10", "starting_structure": "a calculated one from the Alexandria database"}, "values": {"r²SCAN_gap_without_the_coupling_eV": 2.76, "r²SCAN_gap_with_the_coupling_eV": 2.5, "valence_top_at": "near k = (0, 0.5, 0.04)", "conduction_bottom_at": "zone-boundary point k = (0.5, 0, 0.5)", "valence_spin_splitting_meV": 0, "valence_spin_splitting_coefficient_α_eV_Å": 0, "conduction_spin_splitting_meV": 0, "conduction_spin_splitting_coefficient_α_eV_Å": 0}, "ground_state": {"method": "r²SCAN+rVV10", "program": "dft", "energy_above_hull_meV_per_atom": 43, "magnetic_order": "none"}, "notes_on_the_results": {"notes": ["Without the coupling, neither edge is a threefold level that lies clear of the other bands, so no split-off energy is given."]}, "run_times": {"this_property": ["r²SCAN single point, 2 runs (7 atoms): 8 s (64 k-points) and 15 s (240 k-points) on 4 vCPUs (Intel Xeon).", "r²SCAN single point with band energies, 3 runs (7 atoms, 64 k-points): from 8 s (bands at 13 k-points) to 13 s (bands at 79 k-points) on 4 vCPUs (Intel Xeon), summing to 31 s.", "r²SCAN+SOC single point with band energies (7 atoms, 64 k-points, with a search for the band edges over many further k-points): 11 s on 16 vCPUs (Intel Xeon).", "Together these used 6.5 vCPU-minutes."]}}